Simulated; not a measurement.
{"formula": "PbNi(SeO3)2", "space_group": "Pnma", "property": "refractive index and optical absorption", "method": {"name": "r²SCAN+U by independent particles, moved to HSE06's gap, without excitons, local fields, phonons or spin–orbit coupling", "program": "dft", "known_error": "We have no test on magnets, and in our tests on 54 other crystals with direct gaps over 1.2 eV, it missed the refractive index measured below the gap by 3% on average."}, "notes": ["In a magnet one shift for all transitions is crude, and those within an ion's own shell, which colour many such crystals, are missing. If p, d or f levels of Pb form a band edge, spin–orbit coupling mixes them, which can brighten a weak or forbidden transition, though not one that parity forbids, and can shrink the spread between polarisations.", "Spin–orbit coupling, which is left out, narrows the band gap by an estimated 0.42 eV, and may move the onsets by as much.", "The onsets share the error of HSE06's gap. In our tests on 44 magnetic insulators of 3d metals, HSE06 missed the measured gap, mostly an edge of absorption, by 0.7 eV on average, and was usually too wide.", "The remaining notes are on the crystal's structure and ground state.", "In our tests on oxides of divalent Mn or Ni, the gap in r²SCAN with a U was mostly too narrow, by up to 1.8 eV.", "With spin–orbit coupling a gap in r²SCAN+U is usually too narrow, so it needn't be nearer the real one than the gap without.", "r²SCAN+U can choose the wrong magnetic order, or give one to a crystal that really has none."], "caution": "The crystal's structure or ground state is in some doubt; see the notes after the results.", "structure": {"cell": {"a": 12.779, "b": 5.463, "c": 7.89}, "sites": [["Pb", "4c", 0.1227, 0.25, -0.0026], ["Ni", "4c", 0.4028, 0.25, 0.7989], ["Se", "4c", 0.2074, 0.25, 0.5045], ["Se", "4c", 0.4294, 0.25, 0.2021], ["O", "4c", 0.3388, 0.25, 0.5552], ["O", "4c", 0.4877, 0.25, 0.0145], ["O", "8d", 0.0078, 0.5099, 0.8056], ["O", "8d", 0.2084, 0.0069, 0.3687]], "relaxed_in": "r²SCAN+U (U = 2.4 eV on Ni)", "starting_structure": "a measured one from the Crystallography Open Database"}, "values": {"refractive_index_at_long_wavelengths": 2.06, "electronic_permittivity": 4.23, "refractive_index_at_589_nm": 2.11, "refractive_index_at_589_nm_by_polarisation": {"along a": 2.05, "along b": 2.16, "along c": 2.11}, "birefringence_at_long_wavelengths": 0.104, "birefringence_at_589_nm": 0.112, "abbe_number": 29, "onset_of_direct_absorption_at_1_per_μm_eV": 4.77, "onset_above_band_gap_eV": 0.24, "onset_of_direct_absorption_at_10_per_μm_eV": 5.1, "direct_absorption_at_589_nm_per_μm": 0, "efficiency_of_an_ideal_solar_cell_0.5_μm_thick_by_direct_absorption_percent": 0.0}, "ground_state": {"method": "r²SCAN+U", "program": "dft", "energy_above_hull_meV_per_atom": 0, "magnetic_order": "antiferromagnetic"}, "notes_on_the_results": {"notes": ["Every transition is moved up by 0.85 eV, which makes the least direct gap 4.55 eV, as in HSE06. The band gap in HSE06 is 4.52 eV, and without phonons nothing is absorbed between the two.", "The transition across r²SCAN+U's least direct gap, at Γ, is forbidden or nearly so: its Kane energy 2|p|²/m is under 0.01 eV. The first transition at that point whose mean Kane energy is 1 eV or more lies 0.84 eV higher.", "Some polarisation reaches 1 per μm at 4.72 eV, and at 4.80 eV all of them do, a spread of 0.08 eV. By axis, it is first reached at 4.77 eV along a, 4.80 eV along b and 4.72 eV along c.", "Up to 12 eV, the mean ε₂, smoothed by 0.1 eV, has a peak of 6.4 at 7.7 eV.", "The remaining notes are on the crystal's structure and ground state.", "The ground state's band edges weren't searched for again with spin–orbit coupling, so its gap with that may be too wide."]}, "run_times": {"this_property": ["HSE06 single point with band energies (40 atoms, 18 k-points, bands at 9 k-points, spin-polarised): 1.7 min on 32 vCPUs (Intel Xeon).", "r²SCAN+U single point with independent-particle optics (40 atoms, 105 k-points, 338 bands, k·p interpolation between the k-points, spin-polarised): 2.9 min on 16 vCPUs (AMD EPYC).", "r²SCAN+U single point with independent-particle optics (40 atoms, 105 k-points, 1 k-point for the optics, 89 empty bands, spin-polarised): 2.1 min on 16 vCPUs (AMD EPYC).", "Together these used 2.3 vCPU-hours."]}}